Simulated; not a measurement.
{"formula": "YRhInAl4", "space_group": "P4/mmm", "property": "orbital make-up of the electronic states", "method": {"name": "r²SCAN, with Löwdin's projections of the states", "program": "our DFT code", "known_error": "In our tests on 61 crystals, our DFT code and VASP agreed within 0.05 eV on a centre and 1 point on a share nine times in ten, but another choice of orbitals often changes a share by 10 to 60% of itself, and typically moves a centre by 0.1 eV, or by 0.3 for an early metal's d and 0.7 for a metal's p."}, "notes": ["Our DFT code projects the states on free atoms' orbitals, made orthogonal by Löwdin's method, and our own script averages over energy, so counts and shares are approximate.", "A shell's centre is the mean energy of the middle 80% of its filled states, over all its element's atoms, and its marks are the means around their 10% and 90% points. Its count includes its share of the bonds, so a formally empty shell has one too.", "Energies are from the Fermi level, and states are counted down to −12 eV, or −17 for Y 4d, In 5s, In 5p and Al 3p. A shell may have gaps between its marks, so its centre is a mean and needn't be a level. Weight in a distant band can pull a mark far out, and the centre too.", "Densities of states are of both spins, and are converged to about 5%, except beside narrow peaks and in dips. Those at the Fermi level are averaged over about 0.1 eV, so beside a steep edge they take in its tail.", "The rest of the states lies in shells that aren't named, such as most elements' outer s, or in no orbital, as between the atoms. Most metals' empty p shells aren't projected on, so their neighbours' counts and shares take in part of that weight.", "The d shell of Y is wide enough to take in part of the neighbours' states, so its weight in the filled states and at the Fermi level can be too high.", "These states are calculated without spin–orbit coupling, which would split In 5p."], "structure": {"cell": {"a": 4.346, "c": 6.979}, "sites": [["Y", "1a", 0, 0, 0], ["Rh", "1b", 0, 0, 0.5], ["In", "1c", 0.5, 0.5, 0], ["Al", "4i", 0, 0.5, 0.3109]], "relaxed_in": "r²SCAN", "starting_structure": "a calculated one from the Open Quantum Materials Database"}, "values": {"filled_shells": {"Y 4d": {"electrons_per_atom": 2.6, "centre_eV": -2.56, "lower_mark_eV": -6.2, "upper_mark_eV": -0.6}, "Rh 4d": {"electrons_per_atom": 8.5, "centre_eV": -3.51, "lower_mark_eV": -5.1, "upper_mark_eV": -1.8}, "In 5s": {"electrons_per_atom": 1.0, "centre_eV": -6.22, "lower_mark_eV": -8.8, "upper_mark_eV": -3.4}, "In 5p": {"electrons_per_atom": 2.2, "centre_eV": -3.23, "lower_mark_eV": -7.1, "upper_mark_eV": -1.1}, "Al 3p": {"electrons_per_atom": 2.0, "centre_eV": -3.58, "lower_mark_eV": -7.4, "upper_mark_eV": -0.9}}, "states_at_the_fermi_level_per_eV_per_atom": 0.25, "mean_states_per_eV_per_atom_in_ranges_from_the_fermi_level": {"−1.5 to 0 eV": 0.34, "−0.3 to 0 eV": 0.25, "0 to 0.3 eV": 0.24, "0 to 1.5 eV": 0.35}, "shares_at_the_fermi_level_percent": {"Al 3p": 42, "Y 4d": 24, "Rh 4d": 14, "In 5p": 10, "the rest": 10}, "states_at_the_fermi_level_per_eV_per_atom_of_its_element": {"Y 4d": 0.42, "Rh 4d": 0.24, "In 5s": 0.006, "In 5p": 0.17, "Al 3p": 0.18}}, "ground_state": {"method": "r²SCAN", "program": "our DFT code", "energy_above_hull_meV_per_atom": 51, "magnetic_order": "none"}, "notes_on_the_results": {"notes": ["Within 1.5 eV of the Fermi level the density of states, per eV and atom and averaged over about 0.1 eV, is highest (0.49) at the lower end of that range. Within 1.5 eV of the Fermi level it is lowest (0.24) at +0.25 eV."]}, "run_times": {"this_property": ["Our DFT code, r²SCAN single point with density of states (7 atoms, 320 k-points, 2,250-point k-mesh for the density of states): 30 s on 4 vCPUs (Intel Xeon)."]}}